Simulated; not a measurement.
{"formula": "TiTaGaC", "space_group": "P6_3mc", "property": "orbital make-up of the electronic states", "method": {"name": "r²SCAN, with Löwdin's projections of the states", "program": "our DFT code", "known_error": "In our tests on 61 crystals, our DFT code and VASP agreed within 0.05 eV on a centre and 1 point on a share nine times in ten, but another choice of orbitals often changes a share by 10 to 60% of itself, and typically moves a centre by 0.1 eV, or by 0.3 for an early metal's d and 0.7 for a metal's p."}, "notes": ["Our DFT code projects the states on free atoms' orbitals, made orthogonal by Löwdin's method, and our own script averages over energy, so counts and shares are approximate.", "A shell's centre is the mean energy of the middle 80% of its filled states, over all its element's atoms, and its marks are the means around their 10% and 90% points. Its count includes its share of the bonds, so a formally empty shell has one too.", "Energies are from the Fermi level, and states are counted down to −17 eV. A shell may have gaps between its marks, so its centre is a mean and needn't be a level. Weight in a distant band can pull a mark far out, and the centre too.", "Densities of states are of both spins, and are converged to about 5%, except beside narrow peaks and in dips. Those at the Fermi level are averaged over about 0.1 eV, so beside a steep edge they take in its tail.", "The rest of the states lies in shells that aren't named, such as most elements' outer s, or in no orbital, as between the atoms. Most metals' empty p shells aren't projected on, so their neighbours' counts and shares take in part of that weight.", "These states are calculated without spin–orbit coupling, which would split Ta 5d."], "structure": {"cell": {"a": 3.077, "c": 13.481}, "sites": [["Ti", "2b", "1/3", "2/3", 0], ["Ta", "2b", "1/3", "2/3", 0.3222], ["Ga", "2b", "1/3", "2/3", 0.6591], ["C", "2a", 0, 0, 0.4156]], "relaxed_in": "r²SCAN", "starting_structure": "a calculated one from the Open Quantum Materials Database"}, "values": {"filled_shells": {"Ti 3d": {"electrons_per_atom": 2.8, "centre_eV": -2.66, "lower_mark_eV": -6.9, "upper_mark_eV": -0.5}, "Ta 5d": {"electrons_per_atom": 3.9, "centre_eV": -3.34, "lower_mark_eV": null, "upper_mark_eV": -0.8}, "Ga 4s": {"electrons_per_atom": 1.2, "centre_eV": -6.37, "lower_mark_eV": -9.1, "upper_mark_eV": -2.9}, "Ga 4p": {"electrons_per_atom": 2.3, "centre_eV": -3.06, "lower_mark_eV": null, "upper_mark_eV": -1.2}, "C 2p": {"electrons_per_atom": 3.3, "centre_eV": -4.38, "lower_mark_eV": -6.0, "upper_mark_eV": -2.8}}, "states_at_the_fermi_level_per_eV_per_atom": 0.27, "mean_states_per_eV_per_atom_in_ranges_from_the_fermi_level": {"−1.5 to 0 eV": 0.36, "−0.3 to 0 eV": 0.26, "0 to 0.3 eV": 0.31, "0 to 1.5 eV": 0.47}, "shares_at_the_fermi_level_percent": {"Ti 3d": 49, "Ta 5d": 34, "Ga 4p": 11, "C 2p": 3, "Ga 4s": 1, "the rest": 3}, "states_at_the_fermi_level_per_eV_per_atom_of_its_element": {"Ti 3d": 0.54, "Ta 5d": 0.38, "Ga 4s": 0.006, "Ga 4p": 0.12, "C 2p": 0.03}}, "ground_state": {"method": "r²SCAN", "program": "our DFT code", "energy_above_hull_meV_per_atom": 0, "magnetic_order": "none"}, "notes_on_the_results": {"notes": ["Part of Ta 5d lies far down, among the s bands, which pull its lower mark down to −8.3 eV, so that isn't given as a value.", "Part of Ga 4p lies far down, among the s bands, which pull its lower mark down to −7.6 eV, so that isn't given as a value.", "Within 1.5 eV of the Fermi level the density of states, per eV and atom and averaged over about 0.1 eV, is highest (0.84) at +1.45 eV. Within 1.5 eV of the Fermi level it is lowest (0.25) at −0.15 eV."]}, "run_times": {"this_property": ["Our DFT code, r²SCAN single point with density of states (8 atoms, 507 k-points, 3,125-point k-mesh for the density of states): 51 s on 4 vCPUs (AMD EPYC)."]}}